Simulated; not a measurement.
{"formula": "MgBeSn2P4", "space_group": "I-4", "property": "orbital make-up of the electronic states", "method": {"name": "r²SCAN, with Löwdin's projections of the states", "program": "our DFT code", "known_error": "In our tests on 61 crystals, our DFT code and VASP agreed within 0.05 eV on a centre and 1 point on a share nine times in ten, but another choice of orbitals often changes a share by 10 to 60% of itself, and typically moves a centre by 0.1 eV, or by 0.3 for an early metal's d and 0.7 for a metal's p."}, "notes": ["Our DFT code projects the states on free atoms' orbitals, made orthogonal by Löwdin's method, and our own script averages over energy, so counts and shares are approximate.", "A shell's centre is the mean energy of the middle 80% of its filled states, over all its element's atoms, and its marks are the means around their 10% and 90% points. Its count includes its share of the bonds, so a formally empty shell has one too.", "Energies are from the valence-band top, and states are counted down to −17 eV. A shell may have gaps between its marks, so its centre is a mean and needn't be a level. Weight in a distant band can pull a mark far out, and the centre too.", "The shares of the highest filled and the lowest empty state are means over any states that are degenerate with them. Those within 0.3 eV can differ, since a flatter band nearby can outweigh that state.", "The rest of the states lies in shells that aren't named, such as most elements' outer s, or in no orbital, as between the atoms. Most metals' empty p shells aren't projected on, so their neighbours' counts and shares take in part of that weight.", "These states are calculated without spin–orbit coupling, which would split Sn 5p.", "The remaining notes are on the crystal's structure and ground state.", "The gap in r²SCAN is typically 20 to 30% too narrow, by our tests."], "values": {"filled_shells": {"Sn 5s": {"electrons_per_atom": 1.3, "centre_eV": -7.95, "lower_mark_eV": -11.7, "upper_mark_eV": -4.9}, "Sn 5p": {"electrons_per_atom": 2.2, "centre_eV": null, "lower_mark_eV": null, "upper_mark_eV": -1.5}, "P 3p": {"electrons_per_atom": 3.9, "centre_eV": -2.47, "lower_mark_eV": -5.5, "upper_mark_eV": -0.7}}, "shares_within_0.3_eV_of_the_valence_band_top_percent": {"P 3p": 89, "Sn 5p": 4, "the rest": 6}, "shares_within_0.3_eV_of_the_conduction_band_bottom_percent": {"P 3p": 37, "Sn 5s": 25, "Sn 5p": 11, "the rest": 27}, "shares_of_the_highest_filled_state_percent": {"P 3p": 92, "Sn 5p": 3, "the rest": 6}, "shares_of_the_lowest_empty_state_percent": {"P 3p": 30, "Sn 5s": 29, "Sn 5p": 8, "the rest": 33}}, "structure": {"cell": {"a": 5.613, "c": 11.34}, "sites": [["Mg", "2a", 0, 0, 0], ["Be", "2c", 0, 0.5, 0.25], ["Sn", "2b", 0, 0, 0.5], ["Sn", "2d", 0, 0.5, 0.75], ["P", "8g", 0.2251, 0.2739, 0.1346]], "relaxed_in": "r²SCAN", "starting_structure": "a calculated one from the Open Quantum Materials Database"}, "ground_state": {"method": "r²SCAN", "program": "our DFT code", "energy_above_hull_meV_per_atom": 30, "magnetic_order": "none"}, "notes_on_the_results": {"notes": ["Part of Sn 5p lies far down, among the s bands, which pull its lower mark down to −10.4 eV, and can pull its centre too, which comes out at −4.32 eV, so neither is given as a value."]}, "run_times": {"this_property": ["Our DFT code, r²SCAN single point with density of states (8 atoms, 5×5×5 k-mesh, 11×11×11 k-mesh for the density of states): 14 s on 16 vCPUs (AMD EPYC)."]}}